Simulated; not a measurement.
{"formula": "FePt6Ag", "space_group": "P4/mmm", "property": "optical response and colour of a metal", "method": {"name": "r²SCAN", "program": "dft", "known_error": "In our tests on 21 metals, its reflectance near 633 nm missed the measured one by 4 percentage points in the median, but by 19 to 28 in copper, TiN and AuAl₂, and in an earlier test by 38 in VN."}, "notes": ["The spectrum is that of independent particles, without local fields or spin–orbit coupling. The free electrons' damping isn't calculated, but taken as 0.1 eV. The transitions between bands are smeared by 0.1 eV, and their lifetimes, which would smooth peaks and dips, are left out.", "A reflectance is a flat surface's at normal incidence, and the colour is that of its mirror reflection in daylight. They and ε are means over polarisations. The film is free-standing and has that mean ε, and the sunlight is AM1.5G. The sphere is far smaller than the wavelength, and a value for a range is a mean over photon energy.", "These are the figures of the magnetic order that is given, and can change much with that order. The plasma energy and colour can be far off if the moments are false.", "The lowest plasmon is taken as the first energy at which ε₁ rises through zero with an ε₂ under 2, or under 5 if that zero is sharp.", "The remaining notes are on the crystal's structure and ground state.", "r²SCAN puts the magnetic metals Cr, Fe and Co too low in energy beside many of their compounds, so one that has been made can seem unstable, most of all where that element is among its competing phases.", "r²SCAN can give a metal moments that are too large, or that the real one lacks, and can choose the wrong order."], "values": {"unscreened_plasma_energy_of_free_electrons_eV": 5.77, "least_unscreened_plasma_energy_over_polarisations_eV": 5.36, "polarisation_of_plasmon_and_onset": "across c", "lowest_plasmon_eV": null, "interband_onset_eV": null, "reflectance_percent": {"450 nm": 69, "550 nm": 71, "633 nm": 72, "650 nm": 72}, "permittivity_at_633_nm": {"ε1": -18, "ε2": 28}, "interband_ε2": {"0.5 eV": 65, "0.75 eV": 79, "1 eV": 70, "1.25 eV": 55, "1.5 eV": 43, "2 eV": 27, "3 eV": 12, "5 eV": 4.8}, "plasmonic_quality_−ε1/ε2_at_633_nm": 0.62, "colour_CIELAB": {"L*": 88, "a*": -1, "b*": 1, "C*": 2}, "sunlight_absorbed_by_an_opaque_piece_percent": 26, "daylight_through_a_10_nm_film_percent": 15, "width_of_hyperbolic_range_eV": 0.0, "absorption_of_a_small_sphere_in_water_um2_per_um3": {"400 to 700 nm": 11, "700 to 1350 nm": 2.5}, "mean_interband_ε2_from_800_to_2500_nm": 64}, "structure": {"cell": {"a": 3.937, "c": 7.815}, "sites": [["Fe", "1a", 0, 0, 0], ["Pt", "1c", 0.5, 0.5, 0], ["Pt", "1d", 0.5, 0.5, 0.5], ["Pt", "4i", 0, 0.5, 0.2393], ["Ag", "1b", 0, 0, 0.5]], "relaxed_in": "r²SCAN", "starting_structure": "a calculated one from the Alexandria database"}, "ground_state": {"method": "r²SCAN", "program": "dft", "energy_above_hull_meV_per_atom": 30, "magnetic_order": "ferromagnetic"}, "notes_on_the_results": {"notes": ["The free electrons' plasma energy is 5.77 eV (6.0 across c and 5.4 along c). The plasmon is given for light polarised across c, where the crystal conducts best. That polarisation's ε₁ first rises through zero at 7.00 eV, but with an ε₂ of 3.8 that is too damped to count as a plasmon. With such a loss a zero counts only if its width is under a fifth of its energy, and this one's width is more than that energy. That polarisation has no plasmon up to 24 eV.", "For light polarised across c, the ε₂ of the transitions between bands is already over 1 at 0.3 eV, the lowest energy that is looked at, so no onset is given.", "At 633 nm, depending on the polarisation, it reflects 71% across c and 74% along c, a contrast of 3 points.", "The absorption of a small sphere of it in water has no strong, clear peak between 0.5 and 5 eV, but rises to 110 μm² per μm³ by 5 eV. The sphere's plasmon needs ε₁ near −3.5 and a small ε₂.", "From 6.46 eV to 6.67 eV, ε₁ is negative for one polarisation and positive for another, and that is the widest of several such stretches. But to count as hyperbolic it has to be larger in size than ε₂ in both, and no such range is 0.05 eV wide. Within that stretch it comes nearest at 6.56 eV, where ε is −0.12 + 4.2i across c and 0.05 + 4.1i along c."]}, "run_times": {"this_property": ["r²SCAN single point with independent-particle optics (8 atoms, 810 k-points, 405-point k-mesh for the optics, 149 bands, k·p interpolation between the k-points, spin-polarised): 3.2 min on 4 vCPUs (AMD EPYC)."]}}